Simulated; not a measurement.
{"formula": "ScMgSn", "space_group": "Pnma", "property": "plasma frequency and Fermi velocity", "method": {"name": "r²SCAN", "program": "The DFT code and BoltzTraP2 26.3.1", "known_error": "In our tests on 28 metals, its plasma frequencies missed the measured ones by 13% in the median and were mostly too high, most of all in the magnets Fe and FeSn, at 1.7 and 2.6 times the measured."}, "notes": ["BoltzTraP2 interpolated the bands from 350 irreducible k-points. The sums over the Fermi surface are at 300 K, without spin–orbit coupling. The plasma frequency is Drude's, unscreened. All electrons are taken to have one mean free path λ, which isn't calculated. Correlations that make electrons heavier are left out.", "These are the figures of the magnetic order that is given, and can change much with that order."], "caution": "The crystal's structure or ground state is in some doubt; see the notes after the results.", "values": {"plasma_frequency_eV": 2.75, "rms_fermi_velocity_1e5_m_per_s": 3.38, "resistivity_times_mean_free_path_1e-16_ohm_m2": 23.3, "lowest_plasma_frequency_eV": 2.21, "highest_plasma_frequency_eV": 3.01, "resistivity_times_mean_free_path_along_best_axis_1e-16_ohm_m2": 20.6, "resistivity_times_mean_free_path_along_worst_axis_1e-16_ohm_m2": 31.4, "spin_polarisation_of_current_percent": 8}, "structure": {"cell": {"a": 7.166, "b": 4.339, "c": 8.824}, "sites": [["Sc", "4c", 0.0383, 0.25, 0.1739], ["Mg", "4c", 0.1449, 0.25, 0.5593], ["Sn", "4c", 0.2483, 0.25, 0.87]], "relaxed_in": "r²SCAN", "starting_structure": "a calculated one from the Alexandria database"}, "ground_state": {"method": "r²SCAN", "program": "dft", "energy_above_hull_meV_per_atom": 47, "magnetic_order": "ferromagnetic"}, "notes_on_the_results": {"notes": ["The plasma frequency is 3.01 eV along c, 2.96 along b and 2.21 along a, with a root mean square of 2.75.", "The resistivity times λ is 20.6 × 10⁻¹⁶ Ω m² along b, 20.7 along c and 31.4 along a, with a harmonic mean of 23.3.", "The mean plasma frequency is 2.02 eV for the majority spin and 1.87 eV for the minority spin, which add in squares. In these sums the two spins have 0.33 and 0.25 states per eV and atom, with root-mean-square velocities of 3.27 and 3.52 × 10⁵ m/s. With one relaxation time, the current's spin polarisation is 8%, in favour of the majority spin.", "The remaining notes are on the crystal's structure and ground state.", "The crystal lies 47 meV per atom above another structure of this formula, one from our own calculations in space group I4/mmm.", "DFT often gives a metal weak moments that the real one lacks, so this one's may not be real."]}, "run_times": {"this_property": ["r²SCAN single point with band energies, 5 runs (12 atoms, 320 k-points, spin-polarised): from 19 s (bands at 144 k-points) to 64 s (bands at 350 k-points) on 16 vCPUs, summing to 3.1 min.", "BoltzTraP2, band interpolation and Boltzmann transport, 3 runs (12 atoms, 11 bands): from 3 s (60 irreducible k-points) to 5 s (350 irreducible k-points) on 4 vCPUs (AMD EPYC), summing to 12 s.", "Together these used 51 vCPU-minutes."]}}